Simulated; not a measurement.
{"formula": "CaMg6Zr", "space_group": "P-6m2", "property": "plasma frequency and Fermi velocity", "method": {"name": "r²SCAN", "program": "The DFT code and BoltzTraP2 26.3.1", "known_error": "In our tests on 28 metals, its plasma frequencies missed the measured ones by 13% in the median and were mostly too high, most of all in the magnets Fe and FeSn, at 1.7 and 2.6 times the measured."}, "notes": ["BoltzTraP2 interpolated the bands from 572 irreducible k-points. The sums over the Fermi surface are at 300 K, without spin–orbit coupling. The plasma frequency is Drude's, unscreened. All electrons are taken to have one mean free path λ, which isn't calculated. Correlations that make electrons heavier are left out."], "caution": "The crystal's structure or ground state is in some doubt; see the notes after the results.", "structure": {"cell": {"a": 6.558, "c": 5.128}, "sites": [["Ca", "1a", 0, 0, 0], ["Mg", "3j", 0.4962, 0.5038, 0], ["Mg", "3k", 0.8262, 0.1738, 0.5], ["Zr", "1d", "1/3", "2/3", 0.5]], "relaxed_in": "r²SCAN", "starting_structure": "a calculated one from the Alexandria database"}, "values": {"plasma_frequency_eV": 3.15, "rms_fermi_velocity_1e5_m_per_s": 3.53, "resistivity_times_mean_free_path_1e-16_ohm_m2": 19.9, "lowest_plasma_frequency_eV": 2.76, "highest_plasma_frequency_eV": 3.33, "resistivity_times_mean_free_path_along_best_axis_1e-16_ohm_m2": 19.1, "resistivity_times_mean_free_path_along_worst_axis_1e-16_ohm_m2": 21.9}, "ground_state": {"method": "r²SCAN", "program": "dft", "energy_above_hull_meV_per_atom": 75, "magnetic_order": "none"}, "notes_on_the_results": {"notes": ["The plasma frequency is 3.33 eV in the ab plane and 2.76 along c, with a root mean square of 3.15. On their own k-mesh, these sums have 0.73 states per eV and atom at the Fermi level.", "The resistivity times λ is 19.1 × 10⁻¹⁶ Ω m² in the ab plane and 21.9 along c, with a harmonic mean of 19.9.", "The remaining notes are on the crystal's structure and ground state.", "Another structure of this formula, one from the Materials Project in space group P4/mmm, lies 9 meV per atom below the crystal."]}, "run_times": {"this_property": ["r²SCAN single point with band energies, 2 runs (8 atoms, 288 k-points): 31 s (bands at 98 k-points) and 41 s (bands at 40 k-points) on 4 vCPUs (Intel Xeon).", "r²SCAN single point with band energies, 5 runs (8 atoms, 288 k-points): from 13 s (bands at 240 k-points) to 21 s (bands at 320 k-points) on 16 vCPUs (Intel Xeon), summing to 92 s.", "BoltzTraP2, band interpolation and Boltzmann transport, 4 runs (8 atoms): from 4 s (6 bands, 40 irreducible k-points) to 5 s (6 bands, 572 irreducible k-points) on 4 vCPUs (Intel Xeon), summing to 18 s.", "Together these used 31 vCPU-minutes."]}}